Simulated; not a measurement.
{"formula": "Tl2YScTe4", "space_group": "P2/m", "property": "band gap", "method": {"name": "HSE06, without phonons or spin–orbit coupling, but for the values that name the coupling", "program": "dft", "known_error": "In our tests on 56 compounds of Tl, Pb or Bi, HSE06 without spin–orbit coupling missed the measured gap by 0.5 eV on average, and was usually too wide."}, "notes": ["HSE06's band edges were sought on its k-mesh, at points where the ground state's bands lie at or near their edges, and where its own levels pointed to a narrower gap. So a place that symmetry doesn't fix is usually taken from those bands, and is only rough.", "The change that spin–orbit coupling makes to the gap is from HSE06 made self-consistent with it.", "In our tests on 16 gaps under 4 eV, HSE06 with the coupling was 0.2 eV narrower than measured on average, and it can be 1 eV narrower in an ionic crystal.", "Coordinates of k are in the reciprocal axes of the conventional cell.", "The remaining notes are on the crystal's structure and ground state.", "The ground state's two gaps alone don't show whether spin–orbit coupling has inverted the bands."], "caution": "Some of these results are doubtful; see the notes after them.", "structure": {"cell": {"a": 7.493, "b": 4.321, "c": 8.44, "beta": 107.15}, "sites": [["Tl", "1a", 0, 0, 0], ["Tl", "1e", 0.5, 0.5, 0], ["Y", "1f", 0, 0.5, 0.5], ["Sc", "1g", 0.5, 0, 0.5], ["Te", "2m", 0.248, 0, 0.7129], ["Te", "2n", 0.2744, 0.5, 0.2927]], "relaxed_in": "r²SCAN+rVV10", "starting_structure": "a calculated one from the Alexandria database"}, "values": {"band_gap_eV": 0.66, "gap_type": "indirect", "valence_top_at": "zone-boundary point k = (0, 0, 0.5)", "conduction_bottom_at": "near k = (0.5, 0.5, −0.17)", "least_direct_gap_eV": 0.76, "least_direct_gap_at": "zone-boundary point k = (0, 0, 0.5)", "band_gap_with_spin_orbit_eV": 0.51, "least_direct_gap_with_spin_orbit_eV": 0.61}, "ground_state": {"method": "r²SCAN+rVV10", "program": "dft", "energy_above_hull_meV_per_atom": 8, "band_gap_eV": 0.35, "band_gap_with_spin_orbit_eV": 0.22, "magnetic_order": "none"}, "notes_on_the_results": {"notes": ["In so narrow a gap the coupling may have inverted the bands, which this calculation doesn't check."]}, "run_times": {"this_property": ["HSE06 single point with band energies, 3 runs (8 atoms): from 11 s (16 k-points, bands at 2 k-points) to 21 s (72 k-points, bands at 5 k-points) on 16 vCPUs (AMD EPYC), summing to 45 s.", "HSE06+SOC single point with band energies, 2 runs (8 atoms, 45 k-points): 1.7 min (bands at 3 k-points) and 2.2 min (bands at 7 k-points) on 32 vCPUs (Intel Xeon).", "Together these used 2.3 vCPU-hours."]}}